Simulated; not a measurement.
{"formula": "Na4PuSb3Te8", "space_group": "R-3m", "property": "altermagnetism and spin splitting", "method": {"name": "r²SCAN+rVV10", "program": "dft", "known_error": "Its classing of a given order agreed with a second analysis for all 137 antiferromagnets in our tests, so it is as sure as the calculated order and structure."}, "notes": ["These values belong to the calculated collinear order, which may well not be the real one, and another order would have others.", "The values leave out spin–orbit coupling.", "The remaining notes are on the crystal's structure and ground state.", "A partly filled 5f shell has several states in r²SCAN, and a calculation can end in one that is up to 0.1 eV per atom above the lowest, with another gap and another ranking of the magnetic orders.", "The moments on plutonium are the spins alone, without the orbital moment, which opposes the spin and is usually as large or larger. The real moments on plutonium, and their order, may be quite different, or they may vanish. With five 5f electrons plutonium's real moment is about 1 μB at most, and with six it is zero, so a larger spin here doesn't mean a larger real moment.", "With moments on an open 5f shell, the gap in r²SCAN+rVV10 was typically one to two thirds of HSE06's in our tests, both without spin–orbit coupling, which may narrow them.", "With spin–orbit coupling a gap in r²SCAN+rVV10 is usually too narrow, so it needn't be nearer the real one than the gap without.", "r²SCAN+rVV10 can choose the wrong magnetic order, or give one to a crystal that really has none."], "caution": "The crystal's structure or ground state is in some doubt; see the notes after the results.", "values": {"is_altermagnet": false, "largest_spin_moment_within_a_sphere_μB": 4.96}, "structure": {"cell": {"a": 8.829, "c": 22.4}, "sites": [["Na", "3a", 0, 0, 0], ["Na", "9e", 0.5, 0, 0], ["Pu", "3b", 0, 0, 0.5], ["Sb", "9d", 0.5, 0, 0.5], ["Te", "6c", 0, 0, 0.2446], ["Te", "18h", 0.1643, 0.8357, 0.0878]], "relaxed_in": "r²SCAN+rVV10", "starting_structure": "a calculated one from the Alexandria database"}, "ground_state": {"method": "r²SCAN+rVV10", "program": "dft", "energy_above_hull_meV_per_atom": 7, "magnetic_order": "antiferromagnetic", "kind_of_order_is_decided_in_this_method": false}, "notes_on_the_results": {"notes": ["In the calculated order, spins are opposed in 2/3 of the Pu–Pu pairs at 8.83 Å and in 2/3 at 9.04 Å. The real crystal's pattern can be another.", "It isn't an altermagnet, since a translation takes one spin's atoms to the other's, which makes the two spins' bands the same at every k-point. None of the orders that were searched is one.", "The remaining notes are on the crystal's structure and ground state.", "The magnetic order is undecided, since the lowest states are too close to rank with confidence.", "In its magnetic order, a distortion shifts atoms by up to 0.01 Å, which is averaged out in the structure that is given.", "The ground state's band edges weren't searched for again with spin–orbit coupling, so its gap with that may be too wide."]}}